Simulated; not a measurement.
{"formula": "Ta2MnRu", "space_group": "P4/mmm", "property": "electric field gradients and quadrupole couplings", "method": {"name": "r²SCAN", "program": "dft", "known_error": "In our tests on 74 crystals, 83 quadrupole couplings of various elements lay typically 10% from the measured ones, and within 25% four times in five, though small ones can be far off."}, "notes": ["The gradients are for atoms at rest. Vzz is the tensor's principal value of largest size. A coupling is the size of eQVzz/h, for the isotope's tabulated quadrupole moment Q (Stone, IAEA, INDC(NDS)-0833, 2021).", "Spin–orbit coupling is left out, which can move the gradients at and beside Ta. In our tests it moved some heavy elements' by next to nothing, and Bi's in Bi₂Se₃ by over half."], "caution": "Some of these results are doubtful; see the notes after them.", "structure": {"cell": {"a": 4.38, "c": 3.118}, "sites": [["Ta", "2e", 0, 0.5, 0.5], ["Mn", "1a", 0, 0, 0], ["Ru", "1c", 0.5, 0.5, 0]], "relaxed_in": "r²SCAN", "starting_structure": "a calculated one from the Alexandria database"}, "values": {"sites": {"Ta": {"Vzz_1e21_V_per_m2": -1.5, "asymmetry": 0.2, "isotope": "181Ta", "quadrupole_coupling_size_MHz": 115, "highest_NQR_line_MHz": 24.5}, "Mn": {"Vzz_1e21_V_per_m2": -1.36, "asymmetry": 0.0, "Vzz_axis": "along c", "isotope": "55Mn", "quadrupole_coupling_size_MHz": 10.9, "highest_NQR_line_MHz": 3.26}, "Ru": {"Vzz_1e21_V_per_m2": 3.78, "asymmetry": 0.0, "isotope": "101Ru", "quadrupole_coupling_size_MHz": 42.1, "highest_NQR_line_MHz": 12.6}}}, "ground_state": {"method": "r²SCAN", "program": "dft", "energy_above_hull_meV_per_atom": 59, "magnetic_order": "none"}, "notes_on_the_results": {"notes": ["By Löwdin's projections, Mn's d orbitals hold 5.98 electrons, and dxy + dx²−y² − (dxz + dyz)/2 − dz² is 0.00, with z along the axis of Vzz. These counts move charge from anions to cations, so they compare only between sites with like neighbours, and to about 0.03 electron. A positive imbalance makes Vzz more positive, but uneven p orbitals, which aren't counted, often outweigh it.", "At Ta and Ru, a coarser mesh of k-points may change the gradient by up to a quarter, or by 0.04 × 10²¹ V/m² where it is small."]}, "run_times": {"this_property": ["r²SCAN single point with electric field gradients (4 atoms, 16,200 k-points): 25 s on 16 vCPUs (Intel Xeon).", "r²SCAN single point with electric field gradients (4 atoms, 6,422 k-points): 39 s on 4 vCPUs (Intel Xeon).", "r²SCAN single point (4 atoms, 3,388 k-points): 29 s on 4 vCPUs (Intel Xeon).", "Together these used 11 vCPU-minutes."]}}